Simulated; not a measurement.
{"material": "amorphous SiO₂/largely crystalline HfO₂ with an oxide layer of 75% Ti and 25% Pr", "family": "dipole layers between amorphous silica and largely crystalline hafnia", "design": {"dopant": "Ti", "codopant": "Pr", "share": 25}, "added_cations_1e14_per_cm2": {"Pr": 1.81, "Ti": 5.44}, "method": "Learned potentials made this structure. NEP89 quenched the two films, and PET-MAD relaxed them, and then, with every mass set to 25 u, melted the middle of the stack at 5000 K, held it at 3200 K for 4.5 ps, cooled it to 1400 K in 9 ps and then to 100 K, and relaxed it. r²SCAN in our DFT code at 500 eV (PAW, Γ point, dipole correction) then relaxed it for up to 12 steps, towards 0.12 eV/Å. Atoms tagged 0 stayed where the potentials put them, and those tagged 2 moved as one body. The undoped stacks' and crystalline oxides' values were calculated beforehand in our DFT code, with the same PAW files. A threshold shift is the vacuum step of a blank, which is the same stack with a layer of HfO₂, less this stack's. The learned potential is poor for open 4f shells, so it melted La in place of Pr, and only the DFT relaxation tells the two apart. There Pr is trivalent, with its 4f electrons held in the core, so their levels are left out of the gap.", "check_against_measurements": "This method missed its check: for six elements, differences between mean shifts were 0.32 V off, where 0.25 was allowed and predicting no change gives 0.44. That supports a large change's direction, and not its size. The other quantities are unchecked. No measured shift was compared for Pr. Measured with Ti alone, in other stacks: about +0.25 V for 1 nm of its oxide (Maeng et al., Applied Physics Letters 96, 082905, 2010).", "limits": "There is no silicon channel, gate metal or fixed charge, and the layer was put at the interface by hand. The potentials have no explicit long-range electrostatics. PET-MAD's energies favour large dipoles more than r²SCAN's do, so it probably exaggerates differences between layers. The slab's free faces can set its gap. The melt's height is fixed by an assumed volume for each oxide, which the added thickness mostly repeats.", "note": "This is one small glass. Its step scatters from glass to glass by 0.6 to 1.2 V, depending on the layer, so only the mean of many is a prediction. A state's shares are as our DFT code divides it among the atoms, and another division would give other shares.", "caution": "Some of these results are doubtful; see the notes after them.", "zero_of_the_shifts": "The blank only adds HfO₂ to HfO₂, which should shift nothing, yet its vacuum step lies 0.26 ± 0.05 V from that of the stack with no layer, for an unknown cause. So the zero of these shifts is unsure by about that much, and those from the blank were mostly more negative than the measured ones. This layer's mean shift is negative from the blank and positive from the stack with no layer, so the calculation doesn't show which way it moves a threshold.", "threshold_shift_of_all_cells_V": {"mean": -0.144, "standard_error": 0.068, "cells": 127, "mean_from_the_stack_with_no_layer": 0.122}, "r2SCAN": {"vacuum_step_hafnia_less_silica_eV": -1.923, "slab_gap_eV": 3.591, "highest_filled_state_shares": {"Si": 0.01, "O": 0.95, "Hf": 0.03, "Ti": 0.01, "Pr": 0.0}, "lowest_empty_state_shares": {"Si": 0.01, "O": 0.19, "Hf": 0.02, "Ti": 0.78, "Pr": 0.01}, "threshold_shift_V": 0.55, "largest_force_left_eV_per_angstrom": 0.071, "dopants": {"Pr": {"effective_coordination_number": 4.78, "oxygen_bond_angstrom": 2.351, "share_of_its_oxygens_on_Si": 0.22, "share_of_its_oxygens_on_Hf": 0.44}, "Ti": {"effective_coordination_number": 4.29, "oxygen_bond_angstrom": 1.853, "share_of_its_oxygens_on_Si": 0.32, "share_of_its_oxygens_on_Hf": 0.5}}, "Si_O_Si_bridges": 42, "oxygens_on_one_Si": 12, "O_O_bonds": 0}, "structure_from_the_learned_potentials": {"cell_angstrom": [10.5, 10.5, 29.0], "elements": "Si Si Si O Si O Si O O O O Si Si Si Si O O Si O Si Si O O Si O Si O O Si O O Si O Si O Si Si O Si Si Si O O O O O O O O Si O O O O Si O O O O O O O O O O O O O O O O O O Hf Hf O O O O O O O O O Hf O O O O O O O O Hf O O O Hf O Hf O O Hf O Hf Hf Hf O O O Hf O O Hf Hf O O Hf O O Hf Hf O O O Hf Hf O O Hf Hf O Hf O O O O Hf Hf O O Hf O O O O Ti O Ti Pr O O Ti O O O O O Pr O Ti Ti O O O Ti O", "tags": "10111100011101110101110110100110100001000111000001010100100100000101011121111211211122212221211122121122112222222211222211212111121121211212122111111111111111111111111", "positions_angstrom": [[4.413, 6.922, 10.571], [4.583, 10.281, 6.147], [5.91, 4.956, 12.067], [0.775, 10.494, 10.835], [8.627, 5.153, 11.084], [8.382, 3.858, 10.117], [7.96, 3.932, 8.532], [3.571, 0.845, 5.389], [2.392, 4.998, 7.651], [1.795, 5.002, 19.759], [5.764, 6.898, 9.67], [3.394, 5.763, 16.586], [2.43, 1.911, 5.906], [2.082, 0.773, 11.274], [5.003, 2.715, 10.546], [2.973, 0.913, 9.929], [4.439, 0.126, 7.75], [2.619, 3.261, 12.573], [9.932, 1.533, 7.405], [0.422, 4.963, 13.206], [9.687, 10.249, 10.873], [4.761, 6.078, 11.928], [4.771, 2.489, 8.927], [3.614, 8.99, 12.483], [5.92, 4.045, 10.723], [3.667, 1.329, 8.551], [3.207, 6.322, 9.701], [2.744, 3.464, 5.477], [8.448, 7.494, 6.703], [10.36, 3.326, 18.364], [8.993, 0.078, 12.275], [3.612, 7.319, 6.434], [1.882, 4.71, 12.567], [7.721, 10.218, 5.965], [0.664, 5.128, 5.785], [2.115, 6.365, 8.482], [6.062, 6.389, 8.172], [1.586, 2.112, 12.036], [2.249, 4.91, 6.026], [8.604, 1.15, 8.259], [9.87, 1.815, 5.801], [3.71, 3.225, 11.389], [8.792, 6.372, 10.077], [9.662, 8.703, 10.39], [9.361, 3.34, 5.464], [0.924, 1.578, 5.336], [7.606, 2.42, 8.074], [9.434, 7.773, 7.981], [8.337, 8.736, 5.663], [9.844, 7.409, 9.466], [4.711, 6.505, 7.312], [5.748, 1.484, 11.248], [7.852, 10.403, 7.578], [3.009, 10.471, 12.325], [9.651, 4.77, 6.207], [9.295, 4.494, 7.78], [0.756, 6.632, 9.315], [6.132, 10.405, 5.62], [3.072, 6.178, 5.377], [0.139, 3.784, 14.293], [4.128, 8.732, 5.847], [7.008, 7.414, 7.397], [8.808, 6.131, 5.873], [6.715, 4.896, 8.162], [2.352, 7.602, 7.443], [2.394, 8.046, 13.001], [8.712, 0.802, 5.222], [6.746, 0.342, 14.408], [2.51, 1.845, 7.533], [8.959, 0.761, 9.783], [5.78, 4.009, 13.387], [9.874, 4.78, 12.0], [8.584, 1.64, 23.705], [3.105, 6.777, 19.66], [8.291, 0.016, 19.542], [9.678, 7.059, 18.186], [1.977, 10.048, 18.033], [8.554, 3.391, 21.75], [4.502, 1.699, 20.162], [3.13, 2.995, 14.064], [0.9, 8.626, 23.778], [4.437, 8.434, 19.886], [4.17, 2.972, 18.019], [9.599, 5.074, 16.572], [4.708, 5.129, 22.235], [8.588, 8.633, 23.714], [8.551, 10.38, 21.758], [9.36, 5.206, 19.944], [5.828, 3.382, 21.938], [3.338, 1.633, 23.717], [8.557, 6.891, 21.749], [7.253, 3.529, 18.296], [0.584, 6.885, 21.949], [3.184, 3.433, 19.674], [7.948, 3.148, 14.764], [7.068, 6.819, 18.023], [3.34, 8.624, 23.705], [7.298, 6.882, 23.331], [2.026, 1.676, 19.504], [9.964, 5.137, 22.236], [4.45, 4.781, 15.815], [7.104, 5.642, 15.511], [7.293, 3.386, 23.331], [3.305, 6.862, 21.757], [8.275, 7.135, 19.637], [3.32, 10.447, 19.643], [9.964, 8.632, 22.248], [3.299, 10.386, 21.76], [3.3, 3.373, 21.751], [3.338, 5.12, 23.711], [9.965, 1.634, 22.243], [0.897, 1.635, 23.773], [0.895, 5.134, 23.769], [7.296, 10.384, 23.339], [5.499, 8.436, 17.966], [1.301, 9.296, 15.363], [0.576, 3.384, 21.952], [2.049, 10.38, 23.348], [6.149, 8.63, 23.762], [0.578, 10.382, 21.965], [8.633, 3.242, 19.62], [0.567, 1.441, 18.061], [6.143, 5.133, 23.76], [1.942, 8.64, 20.125], [8.585, 5.141, 23.702], [0.456, 5.296, 18.223], [5.967, 1.92, 18.366], [7.463, 0.627, 17.754], [7.206, 1.66, 20.036], [2.048, 6.876, 23.342], [0.606, 8.618, 18.697], [1.656, 7.002, 18.142], [4.708, 1.634, 22.241], [9.619, 8.663, 20.145], [6.146, 1.639, 23.764], [9.776, 1.502, 20.006], [7.102, 8.841, 19.447], [4.716, 8.628, 22.238], [3.612, 2.757, 15.968], [5.823, 10.383, 21.954], [8.974, 7.928, 15.734], [2.048, 3.38, 23.34], [5.83, 6.878, 21.94], [4.347, 5.135, 20.137], [3.982, 0.719, 15.317], [2.668, 6.712, 15.492], [9.495, 3.41, 15.628], [4.868, 10.472, 18.33], [2.65, 10.207, 16.228], [7.432, 1.707, 12.644], [6.473, 9.001, 16.285], [4.102, 8.432, 11.048], [1.526, 7.635, 14.491], [7.423, 5.53, 12.094], [2.037, 1.602, 16.634], [5.695, 2.563, 16.103], [4.791, 8.99, 13.585], [9.893, 10.211, 18.071], [8.549, 10.216, 15.849], [2.248, 4.661, 17.083], [5.323, 9.892, 15.059], [8.315, 6.551, 16.541], [4.174, 6.653, 17.777], [0.292, 6.424, 13.887], [3.975, 8.979, 16.423], [6.247, 4.101, 15.185], [9.882, 1.766, 16.281]]}, "structure_after_r2SCAN": {"cell_angstrom": [10.5, 10.5, 29.0], "elements": "Si Si Si O Si O Si O O O O Si Si Si Si O O Si O Si Si O O Si O Si O O Si O O Si O Si O Si Si O Si Si Si O O O O O O O O Si O O O O Si O O O O O O O O O O O O O O O O O O Hf Hf O O O O O O O O O Hf O O O O O O O O Hf O O O Hf O Hf O O Hf O Hf Hf Hf O O O Hf O O Hf Hf O O Hf O O Hf Hf O O O Hf Hf O O Hf Hf O Hf O O O O Hf Hf O O Hf O O O O Ti O Ti Pr O O Ti O O O O O Pr O Ti Ti O O O Ti O", "tags": "10111100011101110101110110100110100001000111000001010100100100000101011121111211211122212221211122121122112222222211222211212111121121211212122111111111111111111111111", "positions_angstrom": [[4.423, 6.896, 10.562], [4.583, 10.281, 6.147], [5.916, 4.933, 12.044], [0.795, 10.438, 10.804], [8.632, 5.135, 11.073], [8.379, 3.839, 10.118], [7.96, 3.932, 8.532], [3.571, 0.845, 5.389], [2.392, 4.998, 7.651], [1.804, 4.838, 19.67], [5.777, 6.869, 9.677], [3.423, 5.627, 16.507], [2.43, 1.911, 5.906], [2.092, 0.725, 11.256], [5.026, 2.7, 10.532], [2.989, 0.877, 9.924], [4.439, 0.126, 7.75], [2.632, 3.201, 12.547], [9.932, 1.533, 7.405], [0.441, 4.89, 13.176], [9.704, 10.226, 10.855], [4.766, 6.059, 11.931], [4.771, 2.489, 8.927], [3.613, 8.933, 12.433], [5.912, 4.051, 10.689], [3.667, 1.329, 8.551], [3.206, 6.31, 9.705], [2.744, 3.464, 5.477], [8.448, 7.494, 6.703], [10.38, 3.17, 18.29], [9.043, 0.058, 12.274], [3.612, 7.319, 6.434], [1.91, 4.657, 12.561], [7.721, 10.218, 5.965], [0.664, 5.128, 5.785], [2.115, 6.365, 8.482], [6.062, 6.389, 8.172], [1.588, 2.065, 12.01], [2.249, 4.91, 6.026], [8.604, 1.15, 8.259], [9.87, 1.815, 5.801], [3.73, 3.182, 11.381], [8.786, 6.35, 10.063], [9.641, 8.675, 10.402], [9.361, 3.34, 5.464], [0.924, 1.578, 5.336], [7.606, 2.42, 8.074], [9.434, 7.773, 7.981], [8.337, 8.736, 5.663], [9.838, 7.395, 9.462], [4.711, 6.505, 7.312], [5.778, 1.465, 11.199], [7.852, 10.403, 7.578], [3.009, 10.419, 12.321], [9.651, 4.77, 6.207], [9.295, 4.494, 7.78], [0.755, 6.627, 9.314], [6.132, 10.405, 5.62], [3.072, 6.178, 5.377], [0.149, 3.671, 14.218], [4.128, 8.732, 5.847], [7.008, 7.414, 7.397], [8.808, 6.131, 5.873], [6.715, 4.896, 8.162], [2.352, 7.602, 7.443], [2.397, 7.956, 12.903], [8.712, 0.802, 5.222], [6.775, 0.217, 14.348], [2.51, 1.845, 7.533], [8.974, 0.748, 9.78], [5.793, 3.942, 13.335], [9.899, 4.772, 11.964], [8.553, 1.48, 23.63], [3.109, 6.622, 19.581], [8.292, -0.14, 19.456], [9.684, 6.889, 18.123], [1.984, 9.899, 17.964], [8.523, 3.231, 21.675], [4.491, 1.552, 20.094], [3.147, 2.902, 14.03], [0.868, 8.466, 23.703], [4.433, 8.284, 19.809], [4.184, 2.82, 17.95], [9.616, 4.919, 16.5], [4.677, 4.969, 22.159], [8.556, 8.473, 23.639], [8.52, 10.22, 21.683], [9.363, 5.047, 19.884], [5.797, 3.222, 21.863], [3.307, 1.473, 23.642], [8.526, 6.731, 21.674], [7.276, 3.399, 18.225], [0.553, 6.725, 21.874], [3.188, 3.273, 19.602], [7.969, 3.017, 14.66], [7.085, 6.682, 17.936], [3.308, 8.464, 23.63], [7.267, 6.722, 23.256], [2.03, 1.53, 19.408], [9.933, 4.977, 22.161], [4.501, 4.644, 15.775], [7.151, 5.52, 15.425], [7.261, 3.226, 23.256], [3.274, 6.702, 21.682], [8.279, 6.977, 19.557], [3.324, 10.308, 19.561], [9.933, 8.472, 22.172], [3.267, 10.226, 21.685], [3.268, 3.213, 21.676], [3.306, 4.96, 23.636], [9.933, 1.474, 22.168], [0.866, 1.475, 23.698], [0.863, 4.974, 23.694], [7.264, 10.224, 23.264], [5.513, 8.289, 17.893], [1.33, 9.152, 15.314], [0.545, 3.224, 21.877], [2.018, 10.22, 23.273], [6.117, 8.47, 23.687], [0.546, 10.222, 21.89], [8.648, 3.09, 19.542], [0.569, 1.285, 17.966], [6.112, 4.973, 23.685], [1.934, 8.487, 20.051], [8.553, 4.981, 23.626], [0.471, 5.14, 18.138], [5.995, 1.785, 18.282], [7.484, 0.492, 17.669], [7.203, 1.505, 19.953], [2.016, 6.716, 23.266], [0.61, 8.463, 18.623], [1.663, 6.85, 18.072], [4.676, 1.474, 22.165], [9.611, 8.51, 20.067], [6.114, 1.479, 23.688], [9.777, 1.338, 19.924], [7.108, 8.692, 19.366], [4.684, 8.468, 22.163], [3.644, 2.612, 15.911], [5.792, 10.223, 21.879], [9.013, 7.813, 15.7], [2.017, 3.22, 23.264], [5.799, 6.718, 21.865], [4.353, 4.981, 20.064], [4.029, 0.587, 15.282], [2.75, 6.591, 15.396], [9.505, 3.273, 15.543], [4.884, 10.334, 18.271], [2.681, 10.068, 16.169], [7.447, 1.625, 12.623], [6.5, 8.871, 16.224], [4.135, 8.425, 10.998], [1.586, 7.52, 14.419], [7.432, 5.498, 12.092], [2.063, 1.461, 16.571], [5.739, 2.432, 16.034], [4.782, 8.874, 13.546], [9.895, 10.049, 17.976], [8.568, 10.088, 15.774], [2.264, 4.534, 16.986], [5.364, 9.764, 15.005], [8.35, 6.42, 16.473], [4.187, 6.503, 17.708], [0.306, 6.326, 13.91], [3.994, 8.842, 16.382], [6.266, 3.987, 15.126], [9.896, 1.619, 16.184]]}, "notes_on_the_results": {"known_limit": "Where our DFT code holds a lanthanide's 4f shell in the core, it uses pslibrary's PAW files with an added f projector. That projector was set by agreement with VASP, so a repeat in VASP isn't wholly independent. "}, "run_times": ["melt and quench of 2 cells with the learned potential PET-MAD, 64 runs (167 atoms): 2,218 to 6,392 s each on 4 vCPUs (AMD EPYC, Intel Xeon).", "r²SCAN relaxation in our DFT code, 128 runs (167 atoms): 130 to 1,013 s each on 16 vCPUs (AMD EPYC, Intel Xeon).", "HSE06 single point in our DFT code, 4 runs (167 atoms): 500 to 757 s each on 16 vCPUs (AMD EPYC)."]}